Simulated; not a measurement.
{"material": "amorphous SiO₂/largely crystalline HfO₂ with an oxide layer of 50% Ge and 50% Lu, at 10.9×10¹⁴ cations/cm²", "family": "thinner and thicker dipole layers between amorphous silica and largely crystalline hafnia", "design": {"dopant": "Ge", "codopant": "Lu", "share": 50, "cations": 12}, "added_cations_1e14_per_cm2": {"Ge": 5.44, "Lu": 5.44}, "method": "Learned potentials made this structure. NEP89 quenched the two films, and PET-MAD relaxed them, and then, with every mass set to 25 u, melted the middle of the stack at 5000 K, held it at 3200 K for 4.5 ps, cooled it to 1400 K in 9 ps and then to 100 K, and relaxed it. r²SCAN at 500 eV (PAW, Γ point, dipole correction) then relaxed it for up to 12 steps, towards 0.12 eV/Å. Atoms tagged 0 stayed where the potentials put them, and those tagged 2 moved as one body. The undoped stacks' and crystalline oxides' values were calculated beforehand in the DFT code, with the same PAW files. A threshold shift is the vacuum step of a blank, which is the same stack with a layer of HfO₂, less this stack's. The blank's layer has as many cations as this one. What HSE06 adds to the blank is taken from a blank with eight. No cell was tested for whether bonds still join the silica to the hafnia.", "check_against_measurements": "At this dose the method failed its check. With La, Al and Y, mean shifts from the blank were 0.37 V off, where predicting no shift gives 0.29, though the three came out in the measured order. From the stack with no layer, which wasn't the check's zero, they were 0.20 V off. The measured values were interpolated or scaled from other doses, and the other elements and quantities are unchecked at this one. No measured shift was compared for Ge. No measured shift was compared for Lu.", "limits": "There is no silicon channel, gate metal or fixed charge, and the layer was put at the interface by hand. The potentials have no explicit long-range electrostatics. PET-MAD's energies favour large dipoles more than r²SCAN's do, so it probably exaggerates differences between layers. The slab's free faces can set its gap. The melt's height is fixed by an assumed volume for each oxide, which the added thickness mostly repeats.", "note": "This is one small glass. Its step scatters from glass to glass by 0.6 to 1.2 V, depending on the layer, so only the mean of many is a prediction. A state's shares are as the DFT code divides it among the atoms, and another division would give other shares.", "zero_of_the_shifts": "The blank only adds HfO₂ to HfO₂, which should shift nothing, yet its vacuum step lies 0.41 ± 0.05 V from that of the stack with no layer, for an unknown cause. So the zero of these shifts is unsure by about that much, and those from the blank were mostly more negative than the measured ones. This layer's mean shift is negative from the blank and positive from the stack with no layer, so the calculation doesn't show which way it moves a threshold.", "threshold_shift_of_all_cells_V": {"mean": -0.181, "standard_error": 0.082, "cells": 127, "mean_from_the_stack_with_no_layer": 0.219}, "r2SCAN": {"vacuum_step_hafnia_less_silica_eV": 0.144, "slab_gap_eV": 3.309, "highest_filled_state_shares": {"Si": 0.01, "O": 0.93, "Hf": 0.02, "Ge": 0.0, "Lu": 0.05}, "lowest_empty_state_shares": {"Si": 0.06, "O": 0.6, "Hf": 0.08, "Ge": 0.18, "Lu": 0.08}, "threshold_shift_V": -1.996, "largest_force_left_eV_per_angstrom": 0.117, "dopants": {"Ge": {"effective_coordination_number": 3.9, "oxygen_bond_angstrom": 1.765, "share_of_its_oxygens_on_Si": 0.1, "share_of_its_oxygens_on_Hf": 0.71}, "Lu": {"effective_coordination_number": 4.87, "oxygen_bond_angstrom": 2.19, "share_of_its_oxygens_on_Si": 0.38, "share_of_its_oxygens_on_Hf": 0.5}}, "Si_O_Si_bridges": 44, "oxygens_on_one_Si": 8, "O_O_bonds": 0}, "structure_from_the_learned_potentials": {"cell_angstrom": [10.5, 10.5, 30.0], "elements": "Si O O O O O O Si O Si O O Si O Si Si O O O O O O O Si O Si Si Si O Si O O Si O Si O O O Si Si O O O O O O Si Si O O O O O O Si Si O O O O O Si Si O O O O Si O Si O Si Hf O O Hf O O Hf Hf Hf O O Hf O O Hf O O O O O O Hf Hf O O Hf O O O O O O O O Hf O O Hf O O Hf Hf O O Hf O O O O O O Hf O Hf O O O Hf O O O Hf Hf Hf Hf O O O O O Hf Hf O Ge Lu O Ge O O O O O O Ge O Ge Lu Ge Ge O O O Lu O O Lu O Lu O O O O O O Lu", "tags": "111010101010111010011001010101100011111010010110000111001101001101000001211112221112221121212212111211121112221221221211222121111212212121212222111111111111111111111111111111111", "positions_angstrom": [[7.195, 4.294, 11.92], [2.674, 10.249, 11.058], [1.89, 5.626, 15.302], [4.388, 4.452, 5.978], [2.14, 7.545, 11.41], [7.135, 4.186, 5.911], [2.11, 2.439, 11.693], [8.097, 5.47, 6.287], [7.667, 2.84, 12.514], [2.338, 1.19, 5.723], [6.411, 0.998, 9.759], [5.652, 2.505, 7.356], [5.555, 7.502, 9.555], [6.973, 6.711, 9.745], [8.64, 6.873, 13.185], [0.326, 8.301, 8.348], [7.491, 8.012, 13.506], [5.387, 7.601, 7.956], [7.51, 8.94, 6.889], [6.588, 10.462, 12.306], [3.476, 5.662, 12.603], [2.685, 3.723, 7.691], [7.8, 0.941, 7.48], [1.317, 3.66, 10.808], [9.202, 10.196, 5.334], [6.702, 10.172, 10.691], [0.176, 9.542, 5.665], [3.061, 6.214, 11.155], [9.549, 5.746, 5.586], [3.174, 1.297, 11.07], [9.268, 7.408, 11.8], [5.148, 8.707, 5.694], [6.307, 1.23, 8.127], [0.181, 9.492, 7.28], [1.746, 8.976, 10.742], [5.648, 4.282, 12.423], [9.583, 8.026, 9.305], [4.327, 6.692, 10.241], [7.31, 5.285, 9.022], [5.132, 10.328, 5.95], [7.977, 5.413, 12.803], [1.743, 5.409, 5.75], [5.978, 4.854, 8.192], [2.256, 4.965, 10.47], [0.517, 6.892, 7.558], [3.401, 1.776, 9.521], [4.53, 4.894, 13.569], [0.481, 6.482, 5.984], [0.49, 7.967, 5.198], [2.345, 2.781, 5.265], [3.814, 0.568, 5.405], [8.237, 9.71, 10.625], [1.684, 8.674, 9.155], [0.092, 4.059, 11.721], [2.765, 4.144, 6.12], [6.256, 7.944, 6.626], [7.51, 4.32, 10.326], [4.422, 8.15, 16.461], [8.501, 5.274, 7.862], [5.709, 8.961, 10.267], [6.557, 0.323, 5.288], [7.849, 10.387, 6.218], [7.002, 9.545, 13.657], [0.258, 9.436, 11.19], [1.267, 0.123, 5.093], [1.046, 2.831, 9.413], [5.297, 0.058, 7.576], [2.272, 2.344, 8.436], [1.971, 1.234, 7.306], [5.749, 4.013, 6.802], [7.004, 6.656, 6.007], [9.413, 8.636, 10.783], [9.996, 2.333, 24.472], [4.652, 6.614, 18.799], [7.31, 9.572, 19.214], [8.442, 4.372, 19.723], [10.026, 0.634, 21.063], [3.598, 4.082, 24.898], [2.155, 7.58, 23.376], [4.746, 5.83, 24.464], [1.232, 7.405, 14.707], [7.628, 6.973, 16.963], [4.685, 4.17, 20.216], [9.994, 5.832, 24.48], [5.996, 5.831, 22.88], [6.038, 0.58, 24.846], [0.818, 2.3, 20.71], [7.102, 7.634, 21.14], [8.846, 7.583, 24.907], [2.953, 8.077, 13.988], [8.849, 0.589, 24.906], [9.854, 9.214, 19.331], [8.847, 4.081, 24.902], [4.744, 9.328, 24.47], [0.778, 9.406, 20.71], [0.745, 9.326, 22.895], [2.331, 0.556, 17.682], [10.092, 2.453, 16.998], [6.048, 1.79, 15.511], [0.789, 4.084, 24.845], [7.027, 4.179, 21.281], [3.976, 3.421, 14.056], [8.701, 3.812, 17.819], [3.273, 9.329, 23.082], [1.41, 7.553, 21.294], [0.213, 1.293, 13.477], [0.782, 5.676, 20.775], [8.525, 2.333, 23.083], [0.789, 0.582, 24.845], [7.411, 7.582, 23.373], [2.074, 0.551, 21.012], [3.597, 7.58, 24.897], [9.996, 9.332, 24.482], [5.732, 6.002, 20.718], [8.524, 9.334, 23.096], [3.27, 5.831, 23.081], [8.705, 0.559, 19.493], [0.752, 2.331, 22.889], [6.565, 4.332, 16.61], [7.257, 0.606, 21.232], [0.744, 5.835, 22.893], [3.276, 2.329, 23.088], [6.038, 4.087, 24.845], [3.503, 0.655, 19.32], [3.598, 0.578, 24.901], [5.994, 9.464, 20.753], [10.005, 3.883, 20.85], [4.738, 0.704, 20.986], [2.535, 2.582, 19.392], [7.412, 0.583, 23.378], [1.944, 4.029, 21.342], [8.523, 5.834, 23.092], [6.037, 7.577, 24.841], [6.668, 2.418, 17.245], [7.409, 4.084, 23.373], [5.928, 2.344, 20.693], [4.744, 2.33, 24.477], [9.641, 6.14, 19.674], [5.998, 2.337, 22.894], [0.528, 4.302, 17.396], [0.788, 7.583, 24.854], [5.999, 9.326, 22.888], [2.16, 4.08, 23.372], [2.161, 0.579, 23.374], [7.044, 5.786, 19.264], [9.981, 10.459, 14.369], [9.621, 3.095, 13.28], [9.656, 6.479, 14.39], [4.071, 8.938, 15.009], [4.723, 9.452, 19.091], [10.408, 1.82, 18.904], [0.105, 8.941, 13.943], [2.248, 5.667, 19.406], [5.572, 9.642, 14.388], [1.595, 2.758, 15.654], [1.979, 4.32, 16.444], [8.212, 10.467, 14.282], [3.212, 4.215, 19.207], [5.815, 2.07, 13.514], [3.728, 7.977, 19.419], [1.71, 10.118, 16.437], [2.304, 8.995, 19.338], [7.552, 2.425, 19.524], [3.489, 4.347, 17.399], [5.525, 6.271, 16.772], [4.491, 7.726, 21.031], [2.948, 10.467, 15.11], [2.484, 1.872, 13.971], [8.371, 1.255, 17.385], [8.258, 7.661, 18.934], [0.134, 0.404, 16.0], [5.168, 1.86, 18.668], [1.367, 8.419, 16.39], [4.198, 1.316, 12.309], [9.242, 3.331, 15.284], [5.165, 5.814, 14.672], [8.518, 5.19, 16.223]]}, "structure_after_r2SCAN": {"cell_angstrom": [10.5, 10.5, 30.0], "elements": "Si O O O O O O Si O Si O O Si O Si Si O O O O O O O Si O Si Si Si O Si O O Si O Si O O O Si Si O O O O O O Si Si O O O O O O Si Si O O O O O Si Si O O O O Si O Si O Si Hf O O Hf O O Hf Hf Hf O O Hf O O Hf O O O O O O Hf Hf O O Hf O O O O O O O O Hf O O Hf O O Hf Hf O O Hf O O O O O O Hf O Hf O O O Hf O O O Hf Hf Hf Hf O O O O O Hf Hf O Ge Lu O Ge O O O O O O Ge O Ge Lu Ge Ge O O O Lu O O Lu O Lu O O O O O O Lu", "tags": "111010101010111010011001010101100011111010010110000111001101001101000001211112221112221121212212111211121112221221221211222121111212212121212222111111111111111111111111111111111", "positions_angstrom": [[7.139, 4.407, 11.905], [2.662, 10.298, 11.02], [1.851, 5.838, 15.136], [4.388, 4.452, 5.978], [2.078, 7.582, 11.36], [7.135, 4.186, 5.911], [2.093, 2.516, 11.645], [8.097, 5.47, 6.287], [7.6, 2.965, 12.519], [2.338, 1.19, 5.723], [6.39, 1.043, 9.746], [5.652, 2.505, 7.356], [5.546, 7.529, 9.558], [6.961, 6.73, 9.734], [8.58, 7.01, 13.133], [0.326, 8.301, 8.348], [7.417, 8.137, 13.423], [5.387, 7.601, 7.956], [7.51, 8.94, 6.889], [6.552, 10.549, 12.255], [3.366, 5.717, 12.562], [2.685, 3.723, 7.691], [7.8, 0.941, 7.48], [1.3, 3.716, 10.744], [9.202, 10.196, 5.334], [6.686, 10.22, 10.67], [0.176, 9.542, 5.665], [3.01, 6.259, 11.105], [9.549, 5.746, 5.586], [3.152, 1.346, 11.064], [9.243, 7.498, 11.754], [5.148, 8.707, 5.694], [6.307, 1.23, 8.127], [0.181, 9.492, 7.28], [1.735, 9.029, 10.707], [5.587, 4.458, 12.34], [9.564, 8.066, 9.279], [4.304, 6.747, 10.234], [7.307, 5.302, 9.02], [5.132, 10.328, 5.95], [7.934, 5.538, 12.76], [1.743, 5.409, 5.75], [5.978, 4.854, 8.192], [2.252, 5.006, 10.376], [0.517, 6.892, 7.558], [3.407, 1.808, 9.51], [4.474, 5.019, 13.518], [0.481, 6.482, 5.984], [0.49, 7.967, 5.198], [2.345, 2.781, 5.265], [3.814, 0.568, 5.405], [8.225, 9.788, 10.576], [1.692, 8.692, 9.123], [0.076, 4.163, 11.63], [2.765, 4.144, 6.12], [6.256, 7.944, 6.626], [7.512, 4.353, 10.32], [4.288, 8.328, 16.377], [8.501, 5.274, 7.862], [5.715, 8.995, 10.241], [6.557, 0.323, 5.288], [7.849, 10.387, 6.218], [6.938, 9.666, 13.631], [0.246, 9.523, 11.108], [1.267, 0.123, 5.093], [1.025, 2.837, 9.375], [5.297, 0.058, 7.576], [2.272, 2.344, 8.436], [1.971, 1.234, 7.306], [5.749, 4.013, 6.802], [7.004, 6.656, 6.007], [9.398, 8.719, 10.74], [9.805, 2.731, 24.304], [4.479, 6.972, 18.698], [7.098, 9.952, 19.044], [8.268, 4.744, 19.564], [9.847, 1.001, 20.943], [3.407, 4.48, 24.731], [1.965, 7.979, 23.209], [4.556, 6.228, 24.297], [1.176, 7.616, 14.604], [7.497, 7.243, 16.785], [4.497, 4.549, 20.112], [9.803, 6.23, 24.313], [5.805, 6.229, 22.712], [5.847, 0.978, 24.678], [0.639, 2.678, 20.571], [6.919, 8.009, 20.944], [8.656, 7.982, 24.74], [2.878, 8.313, 13.858], [8.659, 0.987, 24.739], [9.65, 9.578, 19.194], [8.656, 4.479, 24.734], [4.554, 9.726, 24.303], [0.603, 9.784, 20.544], [0.555, 9.724, 22.728], [2.119, 0.913, 17.572], [10.004, 2.729, 16.901], [5.93, 1.916, 15.496], [0.598, 4.482, 24.677], [6.857, 4.568, 21.113], [3.972, 3.532, 13.999], [8.631, 4.126, 17.706], [3.083, 9.727, 22.915], [1.221, 7.941, 21.133], [0.148, 1.435, 13.405], [0.587, 6.082, 20.605], [8.334, 2.732, 22.915], [0.599, 0.981, 24.678], [7.22, 7.981, 23.206], [1.9, 0.922, 20.834], [3.407, 7.979, 24.73], [9.806, 9.73, 24.315], [5.552, 6.393, 20.562], [8.333, 9.733, 22.928], [3.079, 6.229, 22.914], [8.528, 0.903, 19.377], [0.562, 2.73, 22.722], [6.481, 4.562, 16.456], [7.071, 0.99, 21.065], [0.553, 6.234, 22.726], [3.086, 2.728, 22.921], [5.848, 4.486, 24.678], [3.344, 1.071, 19.183], [3.408, 0.977, 24.734], [5.791, 9.846, 20.589], [9.839, 4.271, 20.678], [4.555, 1.095, 20.846], [2.344, 2.962, 19.234], [7.221, 0.982, 23.211], [1.786, 4.438, 21.147], [8.332, 6.232, 22.925], [5.847, 7.975, 24.674], [6.554, 2.689, 17.165], [7.218, 4.482, 23.206], [5.754, 2.731, 20.552], [4.554, 2.729, 24.31], [9.439, 6.524, 19.515], [5.808, 2.735, 22.727], [0.442, 4.586, 17.25], [0.597, 7.981, 24.687], [5.808, 9.725, 22.721], [1.969, 4.478, 23.205], [1.97, 0.978, 23.207], [6.834, 6.124, 19.06], [9.901, 10.617, 14.312], [9.579, 3.248, 13.224], [9.594, 6.651, 14.338], [3.975, 9.135, 14.931], [4.495, 9.833, 18.938], [10.256, 2.145, 18.802], [-0.002, 9.103, 13.832], [2.048, 6.07, 19.227], [5.502, 9.804, 14.332], [1.513, 3.021, 15.519], [1.906, 4.579, 16.326], [8.131, 10.604, 14.245], [3.011, 4.605, 19.13], [5.766, 2.17, 13.512], [3.528, 8.34, 19.267], [1.602, 10.315, 16.412], [2.069, 9.294, 19.127], [7.363, 2.796, 19.355], [3.386, 4.69, 17.314], [5.403, 6.463, 16.727], [4.291, 8.124, 20.888], [2.863, 10.655, 15.088], [2.422, 2.019, 13.943], [8.27, 1.56, 17.272], [8.051, 8.025, 18.765], [0.028, 0.588, 15.926], [4.99, 2.233, 18.543], [1.287, 8.612, 16.292], [4.166, 1.38, 12.296], [9.142, 3.56, 15.186], [5.074, 5.996, 14.587], [8.434, 5.459, 16.093]]}, "run_times": ["melt and quench of 2 cells with the learned potential PET-MAD, 64 runs (177 atoms): 4,263 to 6,006 s each on 4 vCPUs (AMD EPYC).", "r²SCAN relaxation, 127 runs (177 atoms): 154 to 1,325 s each on 16 vCPUs (AMD EPYC, Intel Xeon).", "HSE06 single point, 4 runs (177 atoms): 616 to 988 s each on 16 vCPUs (AMD EPYC, Intel Xeon).", "r²SCAN relaxation (177 atoms): 655 s on 16 vCPUs (Intel Xeon)."]}